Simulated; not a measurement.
{"formula": "Zn2SeS", "space_group": "P-4m2", "property": "point defect", "of": {"defect": "N on Se's site"}, "method": {"name": "r²SCAN supercell at one k-point, searched from several starting structures in PBEsol, corrected for its size, and set against HSE06's band edges", "program": "VASP 6.6.1, with our DFT code for the band edges and the permittivity, and pydefect 0.10.1 for the correction", "known_error": "Twenty-four acceptors' levels were 0.26 eV from measured ones on average, and mostly too deep; formation energies were 0.5 eV off for Schottky and Frenkel pairs, nearly all in halides, and a like calculation of neutral oxygen vacancies was 0.8 eV off."}, "notes": ["Charges from +1 to −1 were calculated, in a supercell of 48 atoms whose images lie 10.3 Å apart. There, at one mean-value k-point, away from Γ, VASP relaxed nine defect structures with PBEsol, and then, with r²SCAN, the best at each charge that the defect held. A relaxation stops, often at its first step in the second functional, once it is predicted to gain under 4 meV more in the first or 8 meV in the second, and that gain is counted. One that runs out of steps may have up to 50 meV left. The size correction (after Kumagai and Oba) uses a static permittivity of 9.0.", "N₂ is taken as no richer than at 1000 K and 1 bar, and all else is at 0 K.", "The remaining notes are on the crystal's structure and ground state.", "The gap in r²SCAN is typically 20 to 30% too narrow, by our tests."], "caution": "Some of these results are doubtful; see the notes after them.", "structure": {"cell": {"a": 3.909, "c": 5.527}, "sites": [["Zn", "2g", 0, 0.5, 0.2629], ["Se", "1a", 0, 0, 0], ["S", "1c", 0.5, 0.5, 0.5]], "relaxed_in": "r²SCAN", "starting_structure": "a calculated one from the Materials Project"}, "values": {"host_band_gap_eV": 2.76, "stable_charges": [0, -1], "transition_levels": [{"charges": "0/-1", "above_valence_band_eV": 0.1, "below_conduction_band_eV": 2.66, "kind": "shallow acceptor"}], "formation_energy_with_fermi_level_at_valence_band_top_eV": {"+1": 3.17, "0": 2.83, "-1": 2.93}, "formation_energy_with_fermi_level_in_mid_gap_eV": 1.55, "growth_for_these_energies": {"favours_the_defect": "most", "chemical_potentials_from_elements_at_0_K_eV": {"N": -1.03, "Se": -1.7}, "in_equilibrium_with": ["the phases into which the crystal would decompose, in its place", "N₂ gas at 1000 K and 1 bar", "elemental Zn", "solid ZnSe from the Materials Project"]}}, "ground_state": {"method": "r²SCAN", "program": "our DFT code", "energy_above_hull_meV_per_atom": 10, "magnetic_order": "none"}, "notes_on_the_results": {"notes": ["Aligned by the mean electrostatic potential, HSE06's valence-band top lies 0.38 eV below r²SCAN's, and its conduction-band bottom 0.21 eV above r²SCAN's, whose gap is 2.17 eV with the supercell's settings. Unless it is said below, a deep level stays put while those edges move, so its depth changes by that edge's shift.", "The level (0/−1) is shallow: no deeper state of its hole was found by a search that began in PBEsol, and a hydrogen-like model with a calculated band mass of 0.59 free-electron masses binds it by roughly 0.098 eV. No positive state was found to be stable in the gap (though the crossing (+1/−1) lies only 0.12 eV inside the valence band).", "At a charge of −1, it has 4 Zn at 1.97 Å, where Se had 4 Zn at 2.44 Å.", "At a charge of +1 it or the atoms near it can rearrange, but the best such structure that was found misses being stable by 0.34 eV where it comes nearest: it has 4 Zn at 1.95 Å, where Se had 4 Zn at 2.44 Å, and 2 S atoms have moved 0.9 to 1.0 Å towards the defect's site, and two S have formed a bond of 2.15 Å.", "These energies put the crystal 10 meV per atom above its competing phases of other formulas, which is within the functional's error, so it is taken as level with them, which narrows the chemical potentials' range or fixes them.", "Only the nearest neighbours are listed, so longer bonds may be left out. HSE06 often makes so wide a gap too narrow, by a few tenths of an eV or, in the widest, by over 2 eV, so levels may lie further from one edge or both than is given, and one just inside the true gap may be missed. The edges' error also passes into the formation energies of charged states, and of those with a shallow or localised carrier."]}, "run_times": {"this_property": ["Our DFT code, r²SCAN single point (4 atoms, 96 k-points): 10 s on 4 vCPUs (AMD EPYC 7R43).", "Our DFT code, HSE06 single point (4 atoms, 108 k-points): 9 s on 16 vCPUs (Intel Xeon).", "Our DFT code, r²SCAN single point with band energies (4 atoms, 216 k-points, bands at 4 k-points): 4 s on 4 vCPUs (AMD EPYC 9R45).", "Our DFT code, r²SCAN DFPT Γ-point phonons, permittivity and Born charges with their ground state (4 atoms, 245 k-points, further k-points of its own for the field's response): 20 s on 4 vCPUs (AMD EPYC 9R45).", "pydefect, finite-size charge corrections, 8 runs: 2 to 3 s each on 4 vCPUs, summing to 17 s.", "Its runs, timed or not, include those on the perfect crystal, and any on an element, but not those behind its hull of competing phases."]}}